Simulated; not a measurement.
{"formula": "Y3Cu4Sn4", "space_group": "Immm", "property": "plasma frequency and Fermi velocity", "method": {"name": "r²SCAN", "program": "The DFT code and BoltzTraP2 26.3.1", "known_error": "In our tests on 28 metals, its plasma frequencies missed the measured ones by 13% in the median and were mostly too high, most of all in the magnets Fe and FeSn, at 1.7 and 2.6 times the measured."}, "notes": ["BoltzTraP2 interpolated the bands from 1173 irreducible k-points. The sums over the Fermi surface are at 300 K, without spin–orbit coupling. The plasma frequency is Drude's, unscreened. All electrons are taken to have one mean free path λ, which isn't calculated. Correlations that make electrons heavier are left out."], "values": {"plasma_frequency_eV": 3.15, "rms_fermi_velocity_1e5_m_per_s": 6.45, "resistivity_times_mean_free_path_1e-16_ohm_m2": 33.8, "lowest_plasma_frequency_eV": 2.5, "highest_plasma_frequency_eV": 3.81, "resistivity_times_mean_free_path_along_best_axis_1e-16_ohm_m2": 24.3, "resistivity_times_mean_free_path_along_worst_axis_1e-16_ohm_m2": 50.3}, "structure": {"cell": {"a": 4.453, "b": 6.933, "c": 14.659}, "sites": [["Y", "2a", 0, 0, 0], ["Y", "4j", 0.5, 0, 0.3684], ["Cu", "8l", 0, 0.3139, 0.3296], ["Sn", "4h", 0, 0.2024, 0.5], ["Sn", "4i", 0, 0, 0.2166]], "relaxed_in": "r²SCAN", "starting_structure": "a calculated one from the Materials Project"}, "ground_state": {"method": "r²SCAN", "program": "dft", "energy_above_hull_meV_per_atom": 0, "magnetic_order": "none"}, "notes_on_the_results": {"notes": ["The plasma frequency is 3.81 eV along a, 3.00 along b and 2.50 along c, with a root mean square of 3.15.", "The resistivity times λ is 24.3 × 10⁻¹⁶ Ω m² along a, 35.9 along b and 50.3 along c, with a harmonic mean of 33.8."]}, "run_times": {"this_property": ["r²SCAN single point with band energies, 7 runs (11 atoms, 192 k-points): from 9 s (bands at 77 k-points) to 76 s (bands at 1,173 k-points) on 16 vCPUs (AMD EPYC), summing to 3.6 min.", "BoltzTraP2, band interpolation and Boltzmann transport, 4 runs (11 atoms, 4 bands): from 4 s (77 irreducible k-points) to 8 s (1,173 irreducible k-points) on 4 vCPUs (Intel Xeon), summing to 21 s.", "Together these used 58 vCPU-minutes."]}}